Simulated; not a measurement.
{"formula": "Rb3K2AgBr6", "space_group": "C2/m", "property": "Bader charges", "method": {"name": "r²SCAN+rVV10, with Bader's analysis of the density", "program": "our DFT code", "known_error": "In our tests on over 100 crystals, our DFT code's and VASP's mean charges of an element differed by 0.01 e in the median, and by about 0.3 e at most, in perchlorates, where our DFT code's match a calculation with all the electrons."}, "notes": ["A Bader charge is not an oxidation state: in a salt it's usually smaller, and in an alloy it also counts how the atoms share the space.", "Our own script averages the atoms' charges, and gives any maximum of the density on a bond between two like atoms of a non-metal or metalloid to those atoms.", "The remaining notes are on the crystal's structure and ground state.", "r²SCAN+rVV10 puts Cu's and Ag's filled d levels too high, so such a compound's gap is typically 1 to 2 eV too narrow, and can close."], "values": {"mean_charges_e": {"Rb": 0.83, "K": 0.83, "Ag": 0.55, "Br": -0.78}, "mean_basin_volumes_Å3": {"Rb": 29.1, "K": 21.5, "Ag": 22.5, "Br": 43.9}}, "structure": {"cell": {"a": 7.987, "b": 13.824, "c": 8.039, "beta": 109.45}, "sites": [["Rb", "2a", 0, 0, 0], ["Rb", "4g", 0, 0.3277, 0], ["K", "4h", 0, 0.165, 0.5], ["Ag", "2d", 0, 0.5, 0.5], ["Br", "4i", 0.2659, 0, 0.7268], ["Br", "8j", 0.2286, 0.3446, 0.7216]], "relaxed_in": "r²SCAN+rVV10", "starting_structure": "a calculated one from the Alexandria database"}, "ground_state": {"method": "r²SCAN+rVV10", "program": "our DFT code", "energy_above_hull_meV_per_atom": 42, "magnetic_order": "none"}, "run_times": {"this_property": ["Our DFT code, r²SCAN+rVV10 single point with Bader charges (12 atoms, 96 k-points): 15 s on 16 vCPUs (Intel Xeon)."]}}